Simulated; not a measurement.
{"formula": "C7H5LaO7S", "space_group": "P-1", "property": "relaxed structure and formation energy", "method": {"name": "r²SCAN+rVV10", "program": "dft", "known_error": "On molecular and organic crystals with hydrogen in our tests, none with a Hubbard U, it put 14 formation energies 0.1 eV per atom below their measured enthalpies, and made volumes 5% too small, on average. Its competing phases and elements may have used any of our builds. Put on one zero, their energies agreed within 0.13 meV per atom in nine of ten, but about one magnetic run in fifty ended in another state."}, "notes": ["The hull is built from a list of measured and predicted phases of these elements, in the same method. Most of those were relaxed by a learned potential and then loosely by DFT, which in a few left the potential's cell as it was.", "The formation energy leaves out zero-point energy, which matters with so much hydrogen.", "An organic compound can lie far above the hull and still keep, since its bonds change only over high barriers.", "The groups are judged by their atoms' distances, and leave out bonds to metals.", "A label such as H1 counts that element's sites, in the structure's order.", "Our list of phases has no other structure of this formula, so none was compared.", "The gap in r²SCAN+rVV10 is typically 20 to 30% too narrow, by our tests."], "values": {"formation_energy_eV_per_atom": -1.046, "energy_above_hull_meV_per_atom": 159, "cohesive_energy_eV_per_atom": 5.47, "band_gap_eV": 3.42, "gap_is_direct": true, "least_direct_gap_eV": 3.42, "density_g_per_cm3": 2.7, "volume_Å3_per_atom": 10.91, "magnetic_order": "none", "covalent_groups_of_non_metals_per_formula_unit": {"C7H3O6S": 1, "H2O": 1}, "dimensions_of_bonding": 3, "is_polar": false, "nearest_neighbours_Å": {"H–O": 0.97, "H–C": 1.08, "C–O": 1.25, "C–C": 1.38, "O–S": 1.46, "La–O": 2.44}, "neighbours": {"La": "9 O at 2.44 to 2.83 Å", "H1, H2 and H3": "1 C at 1.08 to 1.09 Å", "H4": "1 O at 0.98 Å, facing 1 O at 1.67 Å (O–H···O 173°)", "H5": "1 O at 0.97 Å, facing 1 O at 1.85 Å (O–H···O 156°)", "C1": "2 C at 1.39 and 1.40 Å (121° apart) and 1 S at 1.74 Å", "C2": "1 O at 1.33 Å and 2 C at 1.41 and 1.42 Å", "C3, C5 and C6": "1 H at 1.08 to 1.09 Å and 2 C at 1.38 to 1.41 Å (C–C–C 119 to 121°)", "C4": "3 C (1 at 1.39, 1 at 1.42 and 1 at 1.48 Å)", "C7": "2 O at 1.25 and 1.29 Å (119° apart) and 1 C at 1.48 Å", "O1 and O5": "1 C at 1.29 to 1.33 Å and 2 La at 2.44 to 2.56 Å", "O2, O3 and O4": "1 S at 1.46 to 1.49 Å and 1 La at 2.56 to 2.83 Å", "O6": "2 H at 0.97 and 0.98 Å (105° apart) and 1 La at 2.48 Å", "O7": "1 C at 1.25 Å and 1 La at 2.66 Å", "S": "3 O (2 at 1.46 and 1 at 1.49 Å) and 1 C at 1.74 Å"}, "shortest_distances_of_other_pairs_Å": {"La–C": 3.0}, "lowest_mixture_of_other_formulas": [{"formula": "H2O", "space_group": "R-3", "share_of_atoms": 0.357, "formation_energy_eV_per_atom": -1.067, "structure_is_from": "the Materials Project"}, {"formula": "La2(CO3)3", "space_group": "I2_13", "share_of_atoms": 0.333, "formation_energy_eV_per_atom": -2.474, "structure_is_from": "our own calculations"}, {"formula": "C", "share_of_atoms": 0.262}, {"formula": "S", "share_of_atoms": 0.048}], "energy_above_that_mixture_meV_per_atom": 159}, "measured": ["Measured at an unlisted temperature: a = 6.230 Å, b = 8.239 Å, c = 9.916 Å, α = 111.59°, β = 94.33° and γ = 93.78° (Zhu et al., Acta Crystallographica E, 2009; COD 2221403). The relaxed volume is 2.4% smaller. In the measured cell, the relaxed fractional coordinates put every atom but H within 0.13 Å of its measured place, and every H within 0.29 Å. A measured place of H is often rough, above all where it was found with X-rays, which hardly see H and put it too near the atom that it is bonded to.", "Measured: volume 11.18 Å³/atom (293 K, diffraction)."], "structure": {"cell": {"a": 6.189, "b": 8.116, "c": 9.876, "alpha": 111.6, "beta": 93.8, "gamma": 93.27}, "sites": [["La", "2i", 0.2391, 0.3524, 0.044], ["H", "2i", 0.3184, 0.9284, 0.6044], ["H", "2i", 0.3267, 0.3293, 0.4507], ["H", "2i", 0.3262, 0.8132, 0.334], ["H", "2i", 0.31, 0.7901, 0.9344], ["H", "2i", 0.4067, 0.9283, 0.0837], ["C", "2i", 0.0042, 0.194, 0.4074], ["C", "2i", 0.0066, 0.6788, 0.2887], ["C", "2i", 0.1805, 0.8469, 0.533], ["C", "2i", 0.1818, 0.3562, 0.6478], ["C", "2i", 0.1835, 0.2966, 0.4967], ["C", "2i", 0.1849, 0.7834, 0.3831], ["C", "2i", 0.3836, 0.4485, 0.7389], ["O", "2i", 0.0214, 0.6112, 0.1457], ["O", "2i", 0.0732, 0.7401, 0.8303], ["O", "2i", 0.1321, 0.0453, 0.8457], ["O", "2i", 0.2359, 0.1045, 0.1839], ["O", "2i", 0.4245, 0.4255, 0.8603], ["O", "2i", 0.4378, 0.8202, 0.0058], ["O", "2i", 0.4821, 0.4598, 0.2987], ["S", "2i", 0.0097, 0.1198, 0.2184]], "relaxed_in": "r²SCAN+rVV10", "before_relaxation": {"source": "a measured one from the Crystallography Open Database", "space_group": "P-1", "cell": {"a": 6.23, "b": 8.239, "c": 9.916, "alpha": 111.59, "beta": 94.33, "gamma": 93.78}, "sites": [["La", "2i", 0.2356, 0.3524, 0.04], ["H", "2i", 0.2964, 0.9148, 0.5953], ["H", "2i", 0.3062, 0.3223, 0.4563], ["H", "2i", 0.3085, 0.8041, 0.3474], ["H", "2i", 0.3472, 0.7722, 0.9375], ["H", "2i", 0.4185, 0.9029, 0.0766], ["C", "2i", 0.0063, 0.1931, 0.407], ["C", "2i", 0.0069, 0.674, 0.2911], ["C", "2i", 0.1779, 0.8448, 0.534], ["C", "2i", 0.1815, 0.3615, 0.6475], ["C", "2i", 0.1847, 0.2965, 0.4967], ["C", "2i", 0.1846, 0.779, 0.3858], ["C", "2i", 0.3837, 0.4512, 0.7412], ["O", "2i", 0.0224, 0.604, 0.1464], ["O", "2i", 0.0612, 0.7528, 0.8353], ["O", "2i", 0.1278, 0.0487, 0.8439], ["O", "2i", 0.2397, 0.0977, 0.1878], ["O", "2i", 0.4263, 0.4278, 0.8605], ["O", "2i", 0.4427, 0.819, 0.0052], ["O", "2i", 0.4823, 0.4571, 0.2957], ["S", "2i", 0.0163, 0.1135, 0.218]]}}, "notes_on_the_results": {"notes": ["DFT reaches this structure both by itself and after a learned potential has taken the relaxation's first steps. No distortion of lower symmetry was looked for, except any that an order of spins or orbitals brings, so the crystal may be unstable against one.", "Through its 9 O, La shares edges with 2 La and 1 S, and a corner with 1 S. Through its 3 O, S shares an edge with 1 La, and a corner with 1 La. That count leaves out C.", "The formation energy is relative to double hcp La, H₂ molecules, graphite, O₂ molecules and orthorhombic S₈.", "No moments survive from a start with parallel spins.", "The band gap is direct, at the zone-boundary point k = (0.5, 0, −0.5). The conduction bands are as low at a point near k = (0.45, 0.04, −0.3), to within 0.01 eV. Here k is in the reciprocal axes of the conventional cell."]}, "run_times": {"relaxation_and_ground_state": ["The learned potential PET-MAD, first guess at the structure, which DFT may not use (42 atoms): 37 s on 4 vCPUs (AMD EPYC).", "r²SCAN+rVV10 single point, 3 runs (42 atoms): from 14 s (24 k-points, spin-polarised) to 21 s (96 k-points) on 16 vCPUs (AMD EPYC), summing to 49 s.", "r²SCAN+rVV10 relaxation, 2 runs (42 atoms): 22 s (18 k-points, 11 steps) and 25 s (24 k-points, 12 steps) on 16 vCPUs (AMD EPYC).", "r²SCAN+rVV10 single point with band energies, 2 runs (42 atoms, 24 k-points): 13 s (bands at 22 k-points) and 22 s (bands at 92 k-points) on 16 vCPUs (AMD EPYC).", "Together these used 37 vCPU-minutes."]}}